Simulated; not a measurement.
{"formula": "CuInHfSeS2", "space_group": "Cmcm", "property": "band gap under pressure", "method": {"name": "r²SCAN, from cells of slightly less and more volume with the shape and atoms relaxed, at 0 K", "program": "dft", "known_error": "In our tests of r²SCAN on nine mostly stiff crystals without moments, the gap's dE/d ln V was on average 1.0 eV from the measured one and its dE/dP 7 meV per GPa, though a soft crystal's error per GPa can be many times that."}, "notes": ["The slopes leave out spin–orbit coupling, which can change them.", "The remaining notes are on the crystal's structure and ground state.", "r²SCAN puts Cu's and Ag's filled d levels too high, so such a compound's gap is typically 0.6 to 1.1 eV too narrow, and can close."], "caution": "Some of these results are doubtful; see the notes after them.", "structure": {"cell": {"a": 3.715, "b": 14.321, "c": 9.993}, "sites": [["Cu", "4c", 0, 0.4604, 0.25], ["In", "4c", 0, 0.7548, 0.25], ["Hf", "4a", 0, 0, 0], ["Se", "4c", 0, 0.072, 0.25], ["S", "8f", 0, 0.3815, 0.0532]], "relaxed_in": "r²SCAN", "starting_structure": "a calculated one from the Open Quantum Materials Database"}, "values": {"gap_slope_with_pressure_meV_per_GPa": 32.4, "gap_slope_with_log_volume_eV": -1.2, "least_direct_gap_slope_with_log_volume_eV": null, "hydrostatic_bulk_modulus_GPa": 37.1}, "ground_state": {"method": "r²SCAN", "program": "dft", "energy_above_hull_meV_per_atom": 105, "band_gap_eV": 0.81, "band_gap_with_spin_orbit_eV": 0.78, "magnetic_order": "none"}, "notes_on_the_results": {"notes": ["With 2% less and more volume (steps of 0.02 in ln V), and the shape and atoms relaxed, the pressure changes by +0.78 and −0.71 GPa, which is a bulk modulus of 37.1 GPa. Each 1% of volume changes a by 0.19%, b by 0.64% and c by 0.18%.", "The r²SCAN gap changes by +23 meV when squeezed and by −25 meV when stretched, so dE/d ln V is −1.20 eV and dE/dP is 32.4 meV per GPa.", "The least direct gap changes by +6 meV when squeezed and by −16 meV when stretched. Those make no single slope. The squeezed side alone gives a dE/d ln V of −0.30 eV and the stretched side −0.78, and neither counts as a result.", "In this method a strain lowers the structure's energy, so it is mechanically unstable, and these results are for it with its symmetry kept."]}, "run_times": {"this_property": ["r²SCAN relaxation in a fixed cell, 6 runs (12 atoms, 144 k-points): from 6 s (1 step) to 17 s (5 steps) on 16 vCPUs, summing to 69 s.", "r²SCAN single point with band energies, 3 runs (12 atoms, bands at 27 k-points): from 19 s to 22 s (both of those: 120 k-points) on 4 vCPUs (Intel Xeon), summing to 62 s.", "Together these used 23 vCPU-minutes."]}}